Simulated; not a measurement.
{"formula": "MgF2", "space_group": "P4_2/mnm", "property": "point defect", "of": {"defect": "O on F's site"}, "method": {"name": "HSE06 supercell at one k-point, with the atoms held where r²SCAN left them after a search in PBEsol, and corrected for its size", "program": "VASP 6.6.1, with our DFT code for the band gap and the permittivities, and pydefect 0.10.1 for the correction", "known_error": "Only two deep acceptors' levels were checked, which were 0.06 and 0.13 eV deeper than measured."}, "notes": ["Charges from +1 to −1 were calculated, in a supercell of 78 atoms whose images lie 9.7 Å apart. There, at one mean-value k-point, away from Γ, VASP relaxed eleven defect structures with PBEsol, and then, with r²SCAN, the best at each charge that the defect held. A relaxation stops, often at its first step in the second functional, once it is predicted to gain under 4 meV more in the first or 8 meV in the second, and that gain is counted. One that runs out of steps may have up to 50 meV left. The size correction (after Kumagai and Oba) uses a static permittivity of 4.6 to 5.4 by axis.", "Each charge's spin was chosen at a k-point that splits degenerate levels, and in PBEsol unless another came close there, so a higher one may be the true one. Only the nearest neighbours are listed, so longer bonds may be left out.", "The remaining notes are on the crystal's structure and ground state.", "The gap of a halide in r²SCAN is typically 25 to 35% too narrow, by our tests."], "caution": "Some of these results are doubtful; see the notes after them.", "values": {"host_band_gap_eV": 9.47, "stable_charges": [1, 0, -1], "transition_levels": [{"charges": "+1/0", "above_valence_band_eV": 1.29, "below_conduction_band_eV": 8.19}, {"charges": "0/-1", "above_valence_band_eV": 5.2, "below_conduction_band_eV": 4.27}]}, "structure": {"cell": {"a": 4.622, "c": 3.046}, "sites": [["Mg", "2a", 0, 0, 0], ["F", "4f", 0.303, 0.303, 0]], "relaxed_in": "r²SCAN", "starting_structure": "a calculated one from the Materials Project"}, "ground_state": {"method": "r²SCAN", "program": "our DFT code", "energy_above_hull_meV_per_atom": 0, "magnetic_order": "none"}, "notes_on_the_results": {"notes": ["VASP then ran HSE06 on three of the defect's structures and on the perfect cell, with the atoms held. Those are the states that were stable in r²SCAN or might become so, and the hybrid hasn't tested any other charge. The valence-band top is the perfect cell's highest level, moved by r²SCAN's step from its k-point to the true top, and the gap of 9.5 eV is HSE06's by our DFT code.", "As the Fermi level rises through the gap, the defect's charge goes from +1 to 0, then −1. (+1/0) lies 1.29 eV above the valence-band top and 8.19 eV below the conduction-band bottom. (0/−1) lies 5.20 eV above the valence-band top and 4.27 eV below the conduction-band bottom.", "Counting from the valence-band top, the study from r²SCAN's energies, in the same gap, has (+1/0) at 1.33 eV; (0/−1) at 5.16 eV.", "At a charge of −1, it has 3 Mg at 1.88 Å, where F had 3 Mg at 1.99 Å. At a charge of 0, with one unpaired electron and 94% of the atoms' spin on one O, it has 3 Mg at 2.03 Å, where F had 3 Mg at 1.99 Å. At a charge of +1, with two unpaired electrons and 90% of the atoms' spin on one O, it has 3 Mg at 2.09 to 2.39 Å, where F had 3 Mg at 1.99 Å.", "In the study in r²SCAN, the last hole at a charge of +1 is bound hardly more deeply, if at all, than one that traps itself in the perfect crystal, which gains 1.42 eV with its self-interaction avoided. So it may belong or pass to the host, and that charge may not be stable. HSE06 often makes so wide a gap too narrow, by a few tenths of an eV or, in the widest, by over 2 eV, so levels may lie further from one edge or both than is given, and one just inside the true gap may be missed.", "The remaining notes are on the crystal's structure and ground state.", "The crystal's relaxation began in space group Pnnm with 6 atoms in the primitive cell, and ended within 0.03 Å of the higher symmetry of space group P4_2/mnm."]}, "run_times": {"this_property": ["Our DFT code, r²SCAN single point (6 atoms, 128 k-points): 4 s on 4 vCPUs (AMD EPYC).", "Our DFT code, HSE06 single point with band energies (6 atoms, 108 k-points, bands at 2 k-points): 10 s on 16 vCPUs (AMD EPYC).", "Our DFT code, r²SCAN single point with band energies (6 atoms, 490 k-points, bands at 4 k-points): 8 s on 4 vCPUs (AMD EPYC).", "Our DFT code, r²SCAN DFPT Γ-point phonons, permittivity and Born charges with their ground state (6 atoms, 128 k-points, further k-points of its own for the field's response): 13 s on 4 vCPUs (AMD EPYC).", "pydefect, finite-size charge corrections, 12 runs: 2 to 3 s each on 4 vCPUs (AMD EPYC), summing to 29 s.", "Its runs, timed or not, include those on the perfect crystal, and the semilocal search for the defect's structures."]}}